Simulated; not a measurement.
{"formula": "AgGa5Se4S4", "space_group": "P-42m", "property": "band gap", "method": {"name": "HSE06, without phonons or spin–orbit coupling, but for the values that name the coupling", "program": "dft", "known_error": "In our tests on 80 compounds of Cu or Ag, HSE06 missed the measured gap by 0.35 eV on average, and was usually too narrow."}, "values": {"band_gap_eV": 1.49, "gap_type": "indirect", "valence_top_at": "A", "conduction_bottom_at": "Γ", "least_direct_gap_eV": 1.82, "least_direct_gap_at": "M", "band_gap_with_spin_orbit_eV": 1.49}, "structure": {"cell": {"a": 5.365, "c": 11.431}, "sites": [["Ag", "1a", 0, 0, 0], ["Ga", "1b", 0.5, 0.5, 0.5], ["Ga", "4m", 0, 0.5, 0.2694], ["Se", "4n", 0.2672, 0.2672, 0.146], ["S", "4n", 0.243, 0.243, 0.606]], "relaxed_in": "r²SCAN", "starting_structure": "a calculated one, made by putting other elements into a structure from the Materials Project or the Crystallography Open Database and relaxing it with the learned potential PET-OMat"}, "ground_state": {"method": "r²SCAN", "program": "dft", "energy_above_hull_meV_per_atom": 13, "band_gap_eV": 0.94, "magnetic_order": "none"}, "notes_on_the_results": {"notes": ["Spin–orbit coupling doesn't change the gap in r²SCAN on this structure, and so is taken not to change HSE06's."]}, "run_times": {"this_property": ["HSE06 single point with band energies (14 atoms, 75 k-points, bands at 3 k-points): 52 s on 16 vCPUs (AMD EPYC).", "r²SCAN+SOC single point with band energies (14 atoms, 75 k-points, with a search for the band edges over many further k-points): 1.9 min on 16 vCPUs (AMD EPYC).", "Together these used 44 vCPU-minutes.", "Of these, the runs added for a study of the band edges with spin–orbit coupling (methods run: r²SCAN+SOC) used 30 vCPU-minutes.", "A calculation may also rest on runs that weren't added for it."]}}